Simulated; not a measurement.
{"formula": "LiAgCaI4", "space_group": "Imma", "property": "Bader charges", "method": {"name": "r²SCAN+rVV10, with Bader's analysis of the density", "program": "our DFT code", "known_error": "In our tests on over 100 crystals, our DFT code's and VASP's mean charges of an element differed by 0.01 e in the median, and by about 0.3 e at most, in perchlorates, where our DFT code's match a calculation with all the electrons."}, "notes": ["A Bader charge is not an oxidation state: in a salt it's usually smaller, and in an alloy it also counts how the atoms share the space.", "Our own script averages the atoms' charges, and gives any maximum of the density on a bond between two like atoms of a non-metal or metalloid to those atoms.", "The values leave out spin–orbit coupling.", "The remaining notes are on the crystal's structure and ground state.", "r²SCAN+rVV10 puts Cu's and Ag's filled d levels too high, so such a compound's gap is typically 1 to 2 eV too narrow, and can close.", "With spin–orbit coupling a gap in r²SCAN+rVV10 is usually too narrow, so it needn't be nearer the real one than the gap without."], "structure": {"cell": {"a": 8.685, "b": 8.997, "c": 12.446}, "sites": [["Li", "4c", 0.25, 0.25, 0.25], ["Ag", "4e", 0, 0.25, 0.6493], ["Ca", "4a", 0, 0, 0], ["I", "8h", 0, 0.0247, 0.248], ["I", "8i", 0.2491, 0.25, 0.0036]], "relaxed_in": "r²SCAN+rVV10", "starting_structure": "a calculated one from the Alexandria database"}, "values": {"mean_charges_e": {"Li": 0.91, "Ag": 0.37, "Ca": 1.52, "I": -0.7}, "mean_basin_volumes_Å3": {"Li": 4.3, "Ag": 25.8, "Ca": 14.5, "I": 49.4}}, "ground_state": {"method": "r²SCAN+rVV10", "program": "our DFT code", "energy_above_hull_meV_per_atom": 17, "magnetic_order": "none"}, "run_times": {"this_property": ["Our DFT code, r²SCAN+rVV10 single point with Bader charges (14 atoms, 72 k-points): 20 s on 4 vCPUs (AMD EPYC)."]}}